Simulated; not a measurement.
{"material": "amorphous B₆₈H₃₂ at 1.469 g/cm³", "family": "covalent amorphous films", "design": {"base": "B", "second": "H", "second_percent": 32, "third": null, "third_percent": 0, "fourth": null, "fourth_percent": 0, "packing": 72}, "nominal_atomic_percent": {"B": 68.0, "H": 32.0}, "method": "Learned potentials (NEPs) cooled 6 melts of about 128 atoms (starting temperature 2000 to 2300 K) at 4.3 to 18 K/ps, at the design's density. Of several coolings of each, the amorphous one of lowest energy was annealed by the learned potential PET-MAD. The amorphous ones were 6 from NEP89. r²SCAN+rVV10 then relaxed each glass's atoms at 0 K. Springs hindered gas molecules from forming while it was hot, and where there is Si they also hinder any O from bonding to C or H. The density is an input. So fast a quench leaves far more dangling bonds than a real film has, and the composition may really crystallise or unmix. VASP then calculated the cells in r²SCAN+rVV10 at one k-point, without spin. A cell counts as relaxed if no force is over 0.15 eV/Å. A learned potential proposes how the ions follow a strain or a field, and directions in which it slides are pinned. That can leave one cell's modulus a fifth too high. The moduli are Voigt's averages, an upper bound. Neighbours are counted within 0.4 Å of the sum of their covalent radii but not across four-membered rings, and their means are over the atoms other than hydrogen. The mean bond length averages each kind of bond's median, and leaves out bonds to hydrogen. The formation energy is from the elements' crystals and molecules, whose runs had their own cutoff and k-meshes, with no correction. The electrons' responses are plain r²SCAN's. The spectrum is of independent electrons on a finer mesh, with the empty bands raised by HSE06's shift. The index is at 633 nm, from ε∞ in a finite field, with that spectrum's dispersion. A defect's absorption can pull a cell's index below √ε∞.", "check_against_measurements": {"summary": "Against measurements on deposited films, at their measured densities, this method's mean error, and its root-mean-square error in a change, were: Young's modulus 15% high and 31% (9 cases, and 4 with no value); index 31% high and 76% (10 cases, and 7 with no value); dielectric constant κ 4% low and 23% (13 cases, and 1 with no value). Over amorphous materials of all sorts, they were 1% high and 2% for 50 bond lengths, and 1% high and 13% for 53 coordination numbers. The index did no better than predicting no change. No formation energy or thermal conductivity was compared.", "properties": {"Young's modulus": {"bar": "missed, with an error in a change of 31%, against a bar of 22% and 143% for predicting no change", "least_change_taken_as_resolved": "37%"}, "dielectric constant κ": {"bar": "missed, with an error in a change of 23%, against a bar of 15% and 40% for predicting no change", "least_change_taken_as_resolved": "27%"}, "mean bond length": {"bar": "missed, with an error in a change of 2.7% among films, against a bar of 2% and 22% for predicting no change", "least_change_taken_as_resolved": "4%"}, "mean coordination number": {"bar": "missed, with an error in a change of 13% (15% among films), against a bar of 10% and 69% for predicting no change", "least_change_taken_as_resolved": "17%"}}, "failed": {"refractive index": "an error in a change of 76%, against a bar of 3.5% and 18% for predicting no change"}}, "density_g_per_cm3": {"mean": 1.469, "standard_error": 0.0, "cells": 5}, "youngs_modulus_gpa": {"mean": 80.682, "standard_error": 6.056, "cells": 5}, "mean_coordination": {"mean": 6.046, "standard_error": 0.038, "cells": 5}, "mean_bond_length_angstrom": {"mean": 1.786, "standard_error": 0.002, "cells": 5}, "formation_energy_ev_per_atom": {"mean": 0.08, "standard_error": 0.007, "cells": 5}, "pressure_gpa": {"mean": -0.45, "standard_error": 0.333, "cells": 5}, "reuss_lower_bound_on_youngs_modulus_gpa": 69.04, "neighbours": {"B": {"B": {"number": 5.549, "median_distance_angstrom": 1.786}, "H": {"number": 0.497, "median_distance_angstrom": 1.188}}, "H": {"B": {"number": 1.054, "median_distance_angstrom": 1.188}}}, "notes_on_the_results": {"remarks": ["At this density 1 of the 6 melts ended with a large hole, or with no network that runs through the cell in all three directions, and is left out.", "Cell 1 gave no response to a field. Its ε∞ was very uneven or far too large, as a level in the gap can make it, and is left out.", "Cell 2 gave no response to a field. Its ε∞ was very uneven or far too large, as a level in the gap can make it, and is left out.", "Cell 3 gave no response to a field. Its ε∞ was very uneven or far too large, as a level in the gap can make it, and is left out.", "HSE06's highest filled and lowest empty levels at Γ, which may be a defect's, lie 0.96, 0.68, 0.78 eV apart in the cells. It puts the six levels on each side of the gap 0.53 eV further apart, on average, than r²SCAN does."]}, "run_times": ["melt and quenches on learned NEPs in LAMMPS, and an anneal on PET-MAD-S 1.6, 6 runs (128 atoms): 4,675 to 6,963 s each on 4 vCPUs (AMD EPYC).", "r²SCAN+rVV10 relaxation in VASP, 5 runs (128 atoms): 618 to 1,333 s each on 16 vCPUs (AMD EPYC, Intel Xeon).", "r²SCAN response to a field in VASP, 3 runs (128 atoms): 707 to 1,376 s each on 16 vCPUs (AMD EPYC).", "r²SCAN+rVV10 force constants in VASP, 3 runs (128 atoms): 551 to 590 s each on 16 vCPUs (AMD EPYC, Intel Xeon).", "r²SCAN+rVV10 elastic constants in VASP, 5 runs (128 atoms): 663 to 1,547 s each on 16 vCPUs (AMD EPYC, Intel Xeon).", "HSE06 levels in VASP, 3 runs (128 atoms): 53 to 78 s each on 16 vCPUs (AMD EPYC).", "r²SCAN optical spectrum in VASP, 3 runs (128 atoms): 180 to 259 s each on 16 vCPUs (AMD EPYC, Intel Xeon)."]}